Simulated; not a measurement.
{"formula": "C7H19IN2", "space_group": "P2_1", "property": "effective masses", "method": {"name": "r²SCAN+rVV10 without spin–orbit coupling or phonons, as the bare bands' conductivity masses, averaged over each edge's carriers at 300 K", "program": "The DFT code and BoltzTraP2 26.3.1"}, "notes": ["A carrier's mass is the harmonic mean over directions.", "The distance to the next band is the least at one k-point, among the states within 0.1 eV of the edge.", "Spin–orbit coupling on its heavy atoms can change the masses markedly.", "Coordinates of k are in the reciprocal axes of the conventional cell.", "The remaining notes are on the crystal's structure and ground state.", "In a crystal of molecules, the gap in r²SCAN+rVV10 was typically 35 to 45% narrower than by G₀W₀ in our tests.", "With spin–orbit coupling a gap in r²SCAN+rVV10 is usually too narrow, so it needn't be nearer the real one than the gap without."], "caution": "Some of these results are doubtful; see the notes after them.", "values": {"electron_mass_mₑ": 2.0, "electron_masses_by_direction_mₑ": {"at 3° from the normal to the ab plane": 1.3, "along b": 2.8, "at 3° from a": 2.9}, "electron_density_of_states_mass_mₑ": 3.5, "effective_density_of_conduction_states_at_300_K_per_cm3": 1.7e+20, "conduction_bottom_at": "Γ", "distance_to_the_next_conduction_band_eV": 0.0, "hole_mass_mₑ": 7.3, "hole_masses_by_direction_mₑ": {"at 18° from [10−1]": 3.4, "at 17° from [101]": 16, "along b": 19}, "hole_density_of_states_mass_mₑ": 9.1, "effective_density_of_valence_states_at_300_K_per_cm3": 6.9e+20, "valence_top_at": "zone-boundary point k = (0.5, 0, 0)", "distance_to_the_next_valence_band_eV": 0.0}, "structure": {"cell": {"a": 5.43, "b": 18.203, "c": 5.395, "beta": 97.83}, "sites": [["C", "2a", 0.052, 0, 0.3009], ["C", "2a", 0.0922, 0.0627, 0.4891], ["C", "2a", 0.0984, 0.6425, 0.2013], ["C", "2a", 0.1402, 0.581, 0.3936], ["C", "2a", 0.2591, 0.9142, 0.0168], ["C", "2a", 0.2884, 0.9793, 0.1945], ["C", "2a", 0.3285, 0.659, 0.0797], ["H", "2a", -0.0197, 0.9525, 0.3937], ["H", "2a", 0.055, 0.1276, 0.9444], ["H", "2a", 0.038, 0.6924, 0.2898], ["H", "2a", 0.0937, 0.5149, 0.8524], ["H", "2a", 0.0227, 0.8469, 0.1994], ["H", "2a", 0.1114, 0.9229, 0.8608], ["H", "2a", 0.1577, 0.112, 0.4004], ["H", "2a", 0.1328, 0.7082, 0.7678], ["H", "2a", 0.2043, 0.5312, 0.3064], ["H", "2a", 0.2428, 0.0477, 0.6375], ["H", "2a", 0.2157, 0.7968, 0.0346], ["H", "2a", 0.2914, 0.5965, 0.5406], ["H", "2a", 0.3233, 0.8389, 0.3061], ["H", "2a", 0.3522, 0.0262, 0.0933], ["H", "2a", 0.3887, 0.6087, 0.9925], ["H", "2a", 0.429, 0.7297, 0.8087], ["H", "2a", 0.4375, 0.9672, 0.3476], ["H", "2a", 0.4311, 0.9031, 0.9396], ["H", "2a", 0.4812, 0.6759, 0.2224], ["N", "2a", 0.197, 0.846, 0.1464], ["N", "2a", 0.2802, 0.7193, 0.8998], ["I", "2a", 0.2627, 0.3132, 0.4318]], "relaxed_in": "r²SCAN+rVV10", "starting_structure": "a measured one from the Crystallography Open Database"}, "ground_state": {"method": "r²SCAN+rVV10", "program": "dft", "energy_above_hull_meV_per_atom": 52, "magnetic_order": "none"}, "notes_on_the_results": {"notes": ["The remaining notes are on the crystal's structure and ground state.", "Its volume ends 7% smaller than in the measured structure from which it began. The calculation leaves out thermal and zero-point expansion."], "on_the_method": {"known_error": "We have no test on crystals of molecules or on bands as narrow as its holes', whose masses depend strongly on the functional, and whose real carriers often hop as small polarons."}}, "run_times": {"this_property": ["r²SCAN+rVV10 single point with band energies, 7 runs (58 atoms, 20 k-points): from 11 s (bands at 2 k-points) to 1.9 min (bands at 320 k-points) on 16 vCPUs, summing to 6.6 min.", "BoltzTraP2, band interpolation and Boltzmann transport (58 atoms, 10 bands, 704 irreducible k-points): 18 s on 4 vCPUs (AMD EPYC).", "Together these used 1.8 vCPU-hours."]}}